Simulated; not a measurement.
{"formula": "ZrCo6Zn5", "space_group": "Cmmm", "property": "plasma frequency and Fermi velocity", "method": {"name": "r²SCAN", "program": "The DFT code and BoltzTraP2 26.3.1", "known_error": "In our tests on 28 metals, its plasma frequencies missed the measured ones by 13% in the median and were mostly too high, most of all in the magnets Fe and FeSn, at 1.7 and 2.6 times the measured."}, "notes": ["BoltzTraP2 interpolated the bands from 850 irreducible k-points. The sums over the Fermi surface are at 300 K, without spin–orbit coupling. The plasma frequency is Drude's, unscreened. All electrons are taken to have one mean free path λ, which isn't calculated. Correlations that make electrons heavier are left out.", "These are the figures of the magnetic order that is given, and can change much with that order.", "The remaining notes are on the crystal's structure and ground state.", "r²SCAN puts the magnetic metals Cr, Fe and Co too low in energy beside many of their compounds, so one that has been made can seem unstable, most of all where that element is among its competing phases.", "r²SCAN can give a metal moments that are too large, or that the real one lacks, and can choose the wrong order."], "values": {"plasma_frequency_eV": 2.7, "rms_fermi_velocity_1e5_m_per_s": 2.5, "resistivity_times_mean_free_path_1e-16_ohm_m2": 18.8, "lowest_plasma_frequency_eV": 2.23, "highest_plasma_frequency_eV": 3.43, "resistivity_times_mean_free_path_along_best_axis_1e-16_ohm_m2": 12.1, "resistivity_times_mean_free_path_along_worst_axis_1e-16_ohm_m2": 25.9}, "structure": {"cell": {"a": 4.169, "b": 12.508, "c": 5.832}, "sites": [["Zr", "2a", 0, 0, 0], ["Co", "4l", 0, 0.5, 0.2611], ["Co", "8n", 0, 0.1741, 0.2586], ["Zn", "2d", 0, 0, 0.5], ["Zn", "4i", 0, 0.3357, 0], ["Zn", "4j", 0, 0.3398, 0.5]], "relaxed_in": "r²SCAN", "starting_structure": "a guess, made by putting other elements into a known structure and scaling its cell"}, "ground_state": {"method": "r²SCAN", "program": "dft", "energy_above_hull_meV_per_atom": 147, "magnetic_order": "antiferromagnetic"}, "notes_on_the_results": {"notes": ["The plasma frequency is 3.43 eV along a, 2.26 along b and 2.23 along c, with a root mean square of 2.70. On their own k-mesh, these sums have 0.57 states per eV and atom at the Fermi level.", "The resistivity times λ is 12.1 × 10⁻¹⁶ Ω m² along a, 25.7 along b and 25.9 along c, with a harmonic mean of 18.8."]}, "run_times": {"this_property": ["r²SCAN single point with band energies, 10 runs (24 atoms, 288 k-points, spin-polarised): from 52 s (bands at 56 k-points) to 3.1 min (bands at 320 k-points) on 16 vCPUs (AMD EPYC), summing to 22 min.", "BoltzTraP2, band interpolation and Boltzmann transport, 4 runs (24 atoms): from 6 s (26 bands, 56 irreducible k-points) to 9 s (28 bands, 850 irreducible k-points) on 4 vCPUs (AMD EPYC), summing to 28 s.", "Together these used 6.0 vCPU-hours."]}}